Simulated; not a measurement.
{"formula": "YMgGa", "space_group": "P-62m", "property": "vacancy", "of": {"defect": "Y vacancy", "ends_as": "Mg on Y's site beside a vacancy of Mg", "charge": 0}, "method": {"name": "r²SCAN supercell, relaxed in a fixed cell", "program": "dft", "known_error": "In 25 pure metals the vacancy's energy was 0.3 eV from the measured one on average and up to 1.1 eV off; no alloy or metallic compound was checked, and of magnetic compounds only two oxides, whose O vacancies were 0.3 and 0.9 eV too high."}, "notes": ["It is in a supercell of 54 atoms that repeats every 11.5 Å.", "Its cell was run without spin, so no moment was looked for.", "In the compound the chemical potential of Y is at most its element's, and wherever it is lower, the vacancy costs less by as much."], "values": {"formation_energy_with_its_atom_put_in_its_element_eV": 3.01, "the_same_with_no_atom_moved_eV": 3.38, "element_as": "hcp Y (space group P6_3/mmc, ferromagnetic in r²SCAN, unlike the real metal; the moments lower that metal by about 40 meV per Y atom)", "change_of_net_moment_muB": null}, "structure": {"cell": {"a": 7.269, "c": 4.425}, "sites": [["Y", "3f", 0.426, 0, 0], ["Mg", "3g", 0.757, 0, 0.5], ["Ga", "1a", 0, 0, 0], ["Ga", "2d", "1/3", "2/3", 0.5]], "relaxed_in": "r²SCAN", "starting_structure": "a measured one from the Crystallography Open Database"}, "ground_state": {"method": "r²SCAN", "program": "dft", "energy_above_hull_meV_per_atom": 0, "magnetic_order": "none"}, "notes_on_the_results": {"notes": ["Relaxing moves the nearest atoms: 5 Ga by 0.01 Å inwards on average; 6 Mg by between 3.41 Å inwards and 0.04 Å outwards. One Mg atom moves into the empty site and leaves its own, so the defect is an antisite beside a vacancy of Mg. The distances that shorten by 0.4 Å or more, to under 3.6 Å, are 1 Mg–Mg from 6.58 to 3.24 Å, 1 Mg–Mg from 4.87 to 3.29 Å, 1 Ga–Mg from 5.24 to 3.09 Å, 1 Ga–Mg from 6.35 to 3.09 Å, 1 Ga–Mg from 4.55 to 3.12 Å, 1 Mg–Mg from 4.42 to 3.44 Å and 1 more, which may include new bonds.", "A learned potential (PET-OMat) gave DFT its first guess, and found no other low minimum by pushing the atoms around this vacancy. The potential also relaxed nearby atoms of other elements into the empty site. Only its lowest result was a further starting structure for DFT, with one Mg moved in from 3.5 Å away. That led to the lowest form. A form with the site still empty could persist behind a barrier, which wasn't calculated. Such a search can miss a still lower form. Also relaxed: the same site from its first guess, 0.23 eV higher (its largest move is Mg's 0.21 Å)."]}, "run_times": {"this_property": ["The learned potential PET-OMat, relaxations of a supercell with a vacancy (53 atoms, 1 defect position): 29 s on 16 vCPUs (AMD EPYC).", "r²SCAN relaxation in a fixed cell (53 atoms, 16 k-points, 4 steps): 39 s on 16 vCPUs (AMD EPYC).", "r²SCAN single point, 2 runs (9 atoms): 9 s (96 k-points) and 27 s (750 k-points) on 4 vCPUs (AMD EPYC).", "r²SCAN single point, 2 runs (53 atoms): 26 s (16 k-points) and 2.9 min (5×5×5 k-mesh) on 16 vCPUs (AMD EPYC).", "r²SCAN relaxation in a fixed cell, 2 runs (16 k-points, 4 steps): 64 s (53 atoms) and 2.1 min (54 atoms) on 16 vCPUs (Intel Xeon).", "r²SCAN single point (53 atoms, 5×5×5 k-mesh): 3.3 min on 16 vCPUs (Intel Xeon).", "Together these used 3.0 vCPU-hours.", "Its runs, timed or not, include those on the perfect crystal, but not any shared ones behind its element's energy.", "Besides those, the learned potential PET-OMat, relaxations with an atom of another element moved into the empty site: 4 min on 16 vCPUs (AMD EPYC), for 64 vacancies at once."]}}